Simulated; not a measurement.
{"formula": "LiCeOSe", "space_group": "P4/nmm", "property": "magnetic ground state among collinear orders", "method": {"name": "r²SCAN", "program": "dft", "known_error": "On compounds of Ce, Yb and the actinides in our tests, it told rightly whether a magnet has a net moment or is an antiferromagnet in 29 of 41, and gave moments to 30 of 43 that have no magnetic order. Its competing phases and elements may have used any of our builds. Put on one zero, their energies agreed within 0.13 meV per atom in nine of ten, but about one magnetic run in fifty ended in another state."}, "notes": ["The moments are spins alone, and a site's is that within a sphere whose radius is about 0.4 of its atom's shortest bond.", "r²SCAN leaves the 4f electron of trivalent Ce at the Fermi level, which can make an insulator a metal. A partly filled 4f shell has several states in r²SCAN, and a calculation can end in one that is up to 0.1 eV per atom above the lowest.", "Beside the open 4f shell of trivalent Ce, Eu or Yb, the gap in r²SCAN usually opens at the 4f levels, and was 4 to 8 times too narrow in our tests on five oxides.", "The moment on Ce is the spin alone, without the orbital moment, which opposes the spin and is usually larger."], "caution": "Some of these results are doubtful; see the notes after them.", "values": {"magnetic_order": "antiferromagnetic", "kind_of_order_is_decided_in_this_method": false, "net_moment_μB_per_formula_unit": 0.0, "site_moments_μB": {"Ce": [0.93, -0.93]}, "list_of_orders": [{"order": "the ground state's order (spins opposed in half of the Ce–Ce pairs at 3.74 Å, half at 4.04 Å and half at 7.24 Å)", "energy_meV_per_magnetic_atom": -87}, {"order": "spins opposed in 1/4 of the Ce–Ce pairs at 3.74 Å, half at 4.04 Å and 1/4 at 7.24 Å", "energy_meV_per_magnetic_atom": -83}, {"order": "spins opposed in none of the Ce–Ce pairs at 3.74 Å, none at 4.04 Å and all at 7.24 Å", "energy_meV_per_magnetic_atom": -4.4}, {"order": "spins opposed in all of the Ce–Ce pairs at 3.74 Å, none at 4.04 Å and none at 7.24 Å", "energy_meV_per_magnetic_atom": -0.9}, {"order": "parallel spins", "energy_meV_per_magnetic_atom": 0}]}, "structure": {"origin_choice": 2, "cell": {"a": 4.055, "c": 9.016}, "sites": [["Li", "2a", 0.75, 0.25, 0], ["Ce", "2c", 0.25, 0.25, 0.3672], ["O", "2b", 0.75, 0.25, 0.5], ["Se", "2c", 0.25, 0.25, 0.8282]], "relaxed_in": "r²SCAN", "starting_structure": "a calculated one from the Open Quantum Materials Database"}, "ground_state": {"method": "r²SCAN", "program": "dft", "energy_above_hull_meV_per_atom": 0}, "notes_on_the_results": {"notes": ["By their coarse meshes of k-points, the list's energies can be several meV off.", "The magnetic order is undecided, since the states that were compared may fill their orbitals differently. The values are for the one that ends lowest. Spins are opposed in half of the Ce–Ce pairs at 3.74 Å and in half at 4.05 Å. The spins form alternating (102) layers, 3.0 Å apart.", "This is the lowest state found from eight collinear starts. The list's distances and energies, per Ce, are from rougher runs with fewer k-points, on the structure relaxed from parallel spins. With the two compared states relaxed and with the full k-points, this state lies 90 meV per Ce below parallel spins. The list leaves out further states, from +4.3 up.", "In our runs on such 4f spins, the parallel order and the best opposed one mostly lie within a few meV, so a difference this large probably comes from another filling of the 4f orbitals. So the order is in doubt.", "In its magnetic order, a distortion shifts atoms by up to 0.01 Å, which is averaged out in the structure that is given. Before that averaging, Ce has 4 O (1 at 2.34 and 3 at 2.36 Å)."]}}